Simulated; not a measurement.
{"formula": "Ba2TiOF6", "space_group": "Cc", "property": "effective masses", "method": {"name": "r²SCAN without spin–orbit coupling or phonons, as the bare bands' conductivity masses, averaged over each edge's carriers at 300 K", "program": "The DFT code and BoltzTraP2 26.3.1", "known_error": "We have no test on bands as narrow as its electrons', whose masses depend strongly on the functional, and whose real carriers often hop as small polarons, while in our tests the holes' masses of nine semiconductors were 13% off HSE06's."}, "notes": ["A carrier's mass is the harmonic mean over directions.", "The distance to the next band is the least at one k-point, among the states within 0.1 eV of the edge.", "A density-of-states mass gives the effective density of states at 300 K, and can lie under the conductivity mass where a band isn't parabolic.", "Values are capped at 50 mₑ. A heavier mass is only rough, and the interpolation's noise can make it far too light.", "Coordinates of k are in the reciprocal axes of the conventional cell.", "The remaining notes are on the crystal's structure and ground state.", "In a wide-gap oxide of Ti, V, Nb, Ta, Mo or W, the gap in r²SCAN is typically 0 to 15% below the measured edge of absorption, by our tests."], "caution": "Some of these results are doubtful; see the notes after them.", "structure": {"cell": {"a": 11.412, "b": 9.306, "c": 7.224, "beta": 126.72}, "sites": [["Ba", "4a", 0, 0.1204, 0], ["Ba", "4a", 0.2027, 0.3264, 0.6549], ["Ti", "4a", 0.3765, 0.0062, 0.5687], ["O", "4a", 0.372, 0.0629, 0.7931], ["F", "4a", 0.0016, 0.1457, 0.3716], ["F", "4a", 0.0582, 0.4053, 0.177], ["F", "4a", 0.1871, 0.0863, 0.8901], ["F", "4a", 0.2814, 0.1824, 0.3908], ["F", "4a", 0.3164, 0.4585, 0.0477], ["F", "4a", 0.4768, 0.1688, 0.2085]], "relaxed_in": "r²SCAN", "starting_structure": "a measured one from the Crystallography Open Database"}, "values": {"electron_mass_mₑ": 33, "electron_masses_by_direction_mₑ": {"along c": 14, "normal to the bc plane": "over 50", "along b": "over 50"}, "electron_density_of_states_mass_mₑ": 25, "effective_density_of_conduction_states_at_300_K_per_cm3": 3.1e+21, "conduction_bottom_at": "Γ", "distance_to_the_next_conduction_band_eV": 0.0, "hole_mass_mₑ": 2.0, "hole_masses_by_direction_mₑ": {"along c": 0.66, "along b": "over 50", "normal to the bc plane": "over 50"}, "hole_density_of_states_mass_mₑ": 9.5, "effective_density_of_valence_states_at_300_K_per_cm3": 7.3e+20, "valence_top_at": "zone-boundary point k = (0, 1, 0)", "distance_to_the_next_valence_band_eV": 0.03}, "ground_state": {"method": "r²SCAN", "program": "dft", "energy_above_hull_meV_per_atom": 7, "magnetic_order": "none"}, "notes_on_the_results": {"notes": ["Electrons, whose edge lies at Γ: 13.8 mₑ along c, 92 normal to the bc plane and 120 along b, with a harmonic mean of 32.6. Their density-of-states mass, with all bands and valleys, is 24.6 mₑ. At the edge's own wavevector, the next band lies 0.06 eV higher. Among the states within 0.1 eV of the edge, that vertical distance falls to zero.", "The valence band comes within 0.02 eV of its top at Γ too.", "Holes, whose edge lies at the zone-boundary point k = (0, 1, 0): 0.66 mₑ along c, over 590 along b and over 590 normal to the bc plane, with a harmonic mean of 1.97. Their band comes within 0.02 eV of that edge at Γ, where the gap counts as direct. Their density-of-states mass, with all bands and valleys, is 9.46 mₑ. At the edge's own wavevector, the next band lies 0.18 eV lower. Among the states within 0.1 eV of the edge, that vertical distance falls to about 0.03 eV.", "HSE06 puts the conduction bottom at zone-boundary point k = (0, 1, 0), so the electrons' masses may differ from these."]}, "run_times": {"this_property": ["r²SCAN single point with band energies, 5 runs (20 atoms, 32 k-points): from 12 s (bands at 55 k-points) to 73 s (bands at 320 k-points) on 16 vCPUs, summing to 4.5 min.", "BoltzTraP2, band interpolation and Boltzmann transport (20 atoms, 10 bands, 577 irreducible k-points): 5 s on 4 vCPUs (AMD EPYC).", "Together these used 72 vCPU-minutes."]}}